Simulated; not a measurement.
{"formula": "InGa6Al", "space_group": "Amm2", "property": "relaxed structure and formation energy", "method": {"name": "r²SCAN", "program": "dft", "known_error": "On alloys and other crystals with few anions or none in our tests, it missed measured formation enthalpies by 0.05 eV per atom and volumes by 1.5% on average. Its competing phases and elements may have used any of our builds. Put on one zero, their energies agreed within 0.13 meV per atom in nine of ten, but about one magnetic run in fifty ended in another state."}, "notes": ["A learned potential took the relaxation's first steps, and DFT finished it. No distortion of lower symmetry was looked for, except any that an order of spins or orbitals brings, so the crystal may be unstable against one.", "The hull is built from a list of measured and predicted phases of these elements, in the same method. Most of those were relaxed by a learned potential and then loosely by DFT, which in a few left the potential's cell as it was.", "The states at the Fermi level are averaged over about 0.1 eV.", "A label such as Ga1 counts that element's sites, in the structure's order.", "The formation energy is relative to tetragonal In, α-Ga and fcc Al.", "Our list of phases has no other structure of this formula, so none was compared."], "caution": "Some of these results are doubtful; see the notes after them.", "values": {"formation_energy_eV_per_atom": 0.139, "energy_above_hull_meV_per_atom": 139, "cohesive_energy_eV_per_atom": 2.74, "band_gap_eV": 0.0, "states_at_fermi_level_per_eV_per_atom": 0.43, "unenhanced_sommerfeld_coefficient_mJ_per_K2_per_mol_of_atoms": 1.01, "density_g_per_cm3": 6.11, "volume_Å3_per_atom": 19.02, "magnetic_order": "none", "dimensions_of_bonding": 3, "is_polar": true, "nearest_neighbours_Å": {"Ga–Ga": 2.67, "Ga–Al": 2.78, "In–Ga": 2.91}, "neighbours": {"In": "8 Ga (2 at 2.91, 2 at 2.93 and 4 at 3.12 Å) and 2 Al at 2.99 Å", "Ga1": "8 Ga (2 at 2.67, 2 at 2.68 and 4 at 3.11 Å) and 2 Al at 2.78 Å", "Ga2": "8 Ga (2 at 2.68, 2 at 2.70 and 4 at 3.28 Å) and 2 In at 2.91 Å", "Ga3": "7 Ga (5 at 2.67 to 2.89 and 2 at 3.28 Å), 1 In at 2.93 Å and 2 Al at 2.93 Å", "Ga4": "7 Ga at 2.70 to 3.11 Å, 1 Al at 2.83 Å and 2 In at 3.12 Å", "Al": "8 Ga (2 at 2.78, 2 at 2.83 and 4 at 2.93 Å) and 2 In at 2.99 Å"}, "shortest_distances_of_other_pairs_Å": {"In–In": 3.71, "Al–Al": 3.71}, "lowest_mixture_of_other_formulas": [{"formula": "Ga", "share_of_atoms": 0.75}, {"formula": "Al", "share_of_atoms": 0.125}, {"formula": "In", "share_of_atoms": 0.125}], "energy_above_that_mixture_meV_per_atom": 139}, "structure": {"cell": {"a": 3.71, "b": 9.54, "c": 8.597}, "sites": [["In", "2a", 0, 0, 0], ["Ga", "2a", 0, 0, 0.486], ["Ga", "2b", 0.5, 0, 0.2611], ["Ga", "4d", 0, 0.2305, 0.6632], ["Ga", "4e", 0.5, 0.251, 0.4057], ["Al", "2b", 0.5, 0, 0.7276]], "relaxed_in": "r²SCAN", "before_relaxation": {"source": "a calculated one from the Alexandria database", "space_group": "Amm2", "cell": {"a": 4.144, "b": 9.126, "c": 8.291}, "sites": [["In", "2a", 0, 0, 0], ["Ga", "2a", 0, 0, 0.4902], ["Ga", "2b", 0.5, 0, 0.2608], ["Ga", "4d", 0, 0.2384, 0.7414], ["Ga", "4e", 0.5, 0.2425, 0.4917], ["Al", "2b", 0.5, 0, 0.7264]]}}, "notes_on_the_results": {"notes": ["The crystal's relaxation moved far from the starting structure.", "Without a learned potential's first steps, DFT ends in a similar structure, which isn't clearly lower.", "No moments survive from a start with parallel spins."]}, "run_times": {"relaxation_and_ground_state": ["The learned potential PET-MAD, first guess at the structure, which DFT may not use (8 atoms): 11 s on 4 vCPUs (AMD EPYC).", "r²SCAN single point, 8 runs (8 atoms): from 6 s (192 k-points, light settings) to 25 s (576 k-points) on 4 vCPUs (AMD EPYC), summing to 2.1 min.", "r²SCAN relaxation, 3 runs (8 atoms): from 12 s (252 k-points, 6 steps) to 25 s (576 k-points, 11 steps) on 16 vCPUs (AMD EPYC), summing to 53 s.", "r²SCAN relaxation (8 atoms, 120 k-points, 10 steps): 26 s on 4 vCPUs (AMD EPYC).", "r²SCAN single point with band energies (8 atoms, 288 k-points, bands at 233 k-points): 10 s on 16 vCPUs (AMD EPYC).", "Together these used 28 vCPU-minutes."]}}